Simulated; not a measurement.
{"formula": "Ba3(AsO4)2", "space_group": "R-3m", "property": "surface energy and band edges", "of": {"face": "(1 0 -1 1)", "termination": "half a plane of Ba, with Ba at 1.01 Å and O at 1.20 Å beneath it as cut"}, "method": {"name": "r²SCAN on a slab, with HSE06 for the band edges that are marked so", "program": "dft", "known_error": "In our tests on ten faces, ionisation energies were on average 0.4 eV off in HSE06 and 0.8 in r²SCAN, and up to 1.1 and 1.7 too low (MgO), and seven faces' affinities 0.3 and 0.4 eV off on average, and up to 0.9 and 1.2; the surface energy is untested."}, "notes": ["The band edges are the crystal's own, and leave out the face's states in the gap.", "The cut leaves half of one plane on each side, and a face that ends in a whole plane can have very different values.", "The cut breaks 28.5 Ba–O (2.76 to 3.34 Å) bonds per nm², for the two new faces together.", "The slab is bare and stoichiometric. A learned potential (PET-OMat) chose its cut and starting positions, from which r²SCAN relaxed it, with its middle held. A reconstruction may have been missed.", "The remaining notes are on the crystal's structure and ground state.", "The gap in r²SCAN is typically 20 to 30% too narrow, by our tests."], "values": {"surface_energy_J_per_m2": 0.7, "ionisation_energy_eV": 4.81, "electron_affinity_eV": -0.35, "ionisation_energy_hse06_eV": 5.61, "electron_affinity_hse06_eV": -0.68, "filled_surface_states_above_valence_top_eV": 0.22, "tensile_surface_stress_averaged_over_directions_N_per_m": 0.6, "outer_atoms_move_out_from_slab_middle_A": {"Ba": -0.47}}, "structure": {"cell": {"a": 5.783, "c": 21.291}, "sites": [["Ba", "3a", 0, 0, 0], ["Ba", "6c", 0, 0, 0.2061], ["As", "6c", 0, 0, 0.4071], ["O", "6c", 0, 0, 0.3279], ["O", "18h", 0.1595, 0.8405, 0.5659]], "relaxed_in": "r²SCAN", "starting_structure": "a measured one from the Crystallography Open Database", "slab": {"atoms": 130, "thickness_A": 24.4, "surface_cell": {"a": 7.84, "b": 11.33, "gamma": 108.4}}}, "ground_state": {"method": "r²SCAN", "program": "dft", "energy_above_hull_meV_per_atom": 0, "magnetic_order": "none"}, "notes_on_the_results": {"notes": ["The slab's lowest empty level lies 0.8 eV below the crystal's conduction band. It isn't counted as a state of the face, since it is bound by under 0.7 eV, if at all, and so probably spreads into the vacuum."]}, "run_times": {"this_property": ["The learned potential PET-OMat, first guess at the structure, which DFT may not use (13 atoms): 12 s on 4 vCPUs (AMD EPYC).", "The learned potential PET-OMat, screening and relaxations of candidate slabs, 3 runs (at most 128 atoms): from 2.0 min (1 face) to 7.7 min (14 faces) on 16 vCPUs, summing to 13 min.", "r²SCAN relaxation in a fixed cell (26 atoms, 9 k-points, cell with vacuum, 5 steps): 19 s on 4 vCPUs (Intel Xeon 6975P-C).", "r²SCAN relaxation in a fixed cell, 5 runs (cell with vacuum): from 15 s (39 atoms, 9 k-points, 3 steps) to 3.2 min (130 atoms, 6 k-points, 6 steps) on 16 vCPUs (AMD EPYC), summing to 8.3 min.", "r²SCAN single point, 6 runs: from 4 s (13 atoms, 4×4×4 k-mesh) to 35 s (26 atoms, 48 k-points) on 4 vCPUs, summing to 2.0 min.", "r²SCAN single point, 6 runs (cell with vacuum): from 25 s (78 atoms, 6 k-points) to 2.6 min (130 atoms, 8 k-points) on 16 vCPUs (AMD EPYC), summing to 6.5 min.", "r²SCAN single point with band energies, 3 runs (cell with vacuum): from 14 s (39 atoms, 16 k-points, bands at 12 k-points) to 7.8 min (130 atoms, 8 k-points, bands at 22 k-points) on 16 vCPUs (AMD EPYC), summing to 11 min.", "r²SCAN single point with band energies, 2 runs (13 atoms, bands at 1 k-point): 8 s (25 k-points) and 9 s (36 k-points) on 4 vCPUs (AMD EPYC).", "HSE06 single point with band energies (13 atoms, 25 k-points, bands at 1 k-point): 11 s on 16 vCPUs (AMD EPYC).", "HSE06 single point, 2 runs (cell with vacuum): 99 s (26 atoms, 9 k-points) and 30 min (78 atoms, 3 k-points) on 16 vCPUs (AMD EPYC).", "HSE06 single point (78 atoms, 4 k-points, cell with vacuum): 2.3 h on 32 vCPUs (AMD EPYC).", "Together these used 93 vCPU-hours.", "These runs were for 3 cuts of its faces together."]}}